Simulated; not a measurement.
{"formula": "Ba3SiS5", "space_group": "I4/mcm", "property": "band gap under pressure", "method": {"name": "r²SCAN+rVV10, from cells of slightly less and more volume with the shape and atoms relaxed, at 0 K", "program": "dft", "known_error": "In our tests of r²SCAN on nine mostly stiff crystals without moments, the gap's dE/d ln V was on average 1.0 eV from the measured one and its dE/dP 7 meV per GPa, though a soft crystal's error per GPa can be many times that."}, "notes": ["The remaining notes are on the crystal's structure and ground state.", "The gap in r²SCAN+rVV10 is typically 20 to 30% too narrow, by our tests."], "structure": {"cell": {"a": 8.428, "c": 13.456}, "sites": [["Ba", "4a", 0, 0, 0.25], ["Ba", "8h", 0.1654, 0.6654, 0], ["Si", "4b", 0, 0.5, 0.25], ["S", "4c", 0, 0, 0], ["S", "16l", 0.1409, 0.6409, 0.3453]], "relaxed_in": "r²SCAN+rVV10", "starting_structure": "a calculated one from the Alexandria database"}, "values": {"gap_slope_with_pressure_meV_per_GPa": -48.9, "gap_slope_with_log_volume_eV": 2.23, "least_direct_gap_slope_with_log_volume_eV": 2.23, "hydrostatic_bulk_modulus_GPa": 45.7}, "ground_state": {"method": "r²SCAN+rVV10", "program": "dft", "energy_above_hull_meV_per_atom": 21, "band_gap_eV": 2.53, "magnetic_order": "none"}, "notes_on_the_results": {"notes": ["With 2% less and more volume (steps of 0.02 in ln V), and the shape and atoms relaxed, the pressure changes by +0.96 and −0.87 GPa, which is a bulk modulus of 45.7 GPa. Each 1% of volume changes a by 0.40% and c by 0.19%.", "The r²SCAN+rVV10 gap changes by −44 meV when squeezed and by +45 meV when stretched, so dE/d ln V is 2.23 eV and dE/dP is −48.9 meV per GPa.", "The gap stays direct, so the least direct gap has nearly the same slope.", "The remaining notes are on the crystal's structure and ground state.", "The crystal lies 21 meV per atom above another structure of this formula, a measured one (COD 2107161) in space group Pnma."]}, "run_times": {"this_property": ["r²SCAN+rVV10 relaxation in a fixed cell, 5 runs (18 atoms, 5×5×5 k-mesh): from 9 s (1 step) to 16 s (4 steps) on 16 vCPUs (AMD EPYC), summing to 64 s.", "r²SCAN+rVV10 single point with band energies, 3 runs (18 atoms, 3×3×3 k-mesh, bands at 33 k-points): 9 to 11 s each on 16 vCPUs (AMD EPYC), summing to 30 s.", "Together these used 25 vCPU-minutes."]}}